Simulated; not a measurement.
{"formula": "Cu2MnGeSe4", "space_group": "Pmn2_1", "property": "a calculation that gave no result", "of": {"calculation": "the electrons' response", "settings": {"functional": "hse06"}}, "method": {"name": "the electrons' response in HSE06, for the crystal as relaxed in r²SCAN", "program": "dft"}, "notes": ["The remaining notes are on the crystal's structure and ground state.", "r²SCAN can choose the wrong magnetic order, or give one to a crystal that really has none."], "caution": "The crystal's structure or ground state is in some doubt; see the notes after the results.", "structure": {"cell": {"a": 7.981, "b": 6.835, "c": 6.551}, "sites": [["Cu", "4b", 0.2489, 0.173, 0], ["Mn", "2a", 0, 0.3419, 0.4932], ["Ge", "2a", 0, 0.671, 0.9933], ["Se", "2a", 0, 0.3377, 0.881], ["Se", "2a", 0, 0.6884, 0.3602], ["Se", "4b", 0.241, 0.8423, 0.8661]], "relaxed_in": "r²SCAN", "starting_structure": "a calculated one from the Open Quantum Materials Database"}, "ground_state": {"method": "r²SCAN", "program": "dft", "energy_above_hull_meV_per_atom": 12, "magnetic_order": "antiferromagnetic"}, "notes_on_the_results": {"notes": ["It was stopped before it finished.", "The remaining notes are on the crystal's structure and ground state.", "Without a U, the gap in r²SCAN of a compound with moments on an open d shell can be several times too narrow."]}, "run_times": {"this_calculation": ["HSE06 single point (32 atoms, 16 k-points, spin-polarised): 4.2 min on 16 vCPUs (AMD EPYC).", "HSE06 DFPT permittivity and Born charges with their ground state, unfinished (32 atoms, 16 k-points, spin-polarised): 10 h on 32 vCPUs (AMD EPYC).", "Together these used 321 vCPU-hours."]}}